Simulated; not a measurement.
{"formula": "MnH3C7O3", "space_group": "P-1", "property": "orbital make-up of the electronic states", "method": {"name": "r²SCAN+rVV10, with Löwdin's projections of the states", "program": "our DFT code", "known_error": "In our tests on 61 crystals, our DFT code and VASP agreed within 0.05 eV on a centre and 1 point on a share nine times in ten, but another choice of orbitals often changes a share by 10 to 60% of itself, and typically moves a centre by 0.1 eV, or by 0.3 for an early metal's d and 0.7 for a metal's p."}, "notes": ["Our DFT code projects the states on free atoms' orbitals, made orthogonal by Löwdin's method, and our own script averages over energy, so counts and shares are approximate.", "A shell's centre is the mean energy of the middle 80% of its filled states, over all its element's atoms, and its marks are the means around their 10% and 90% points. Its count includes its share of the bonds, so a formally empty shell has one too.", "What a shell has below the lowest energy that is counted, as in the 2s bands of N, O and F, is left out, so its count can be short.", "Energies are from the valence-band top, and states are counted down to −12 eV. A shell may have gaps between its marks, so its centre is a mean and needn't be a level. Weight in a distant band can pull a mark far out, and the centre too.", "The shares of the highest filled and the lowest empty state are means over any states that are degenerate with them. Those within 0.3 eV can differ, since a flatter band nearby can outweigh that state.", "The rest of the states lies in shells that aren't named, such as most elements' outer s, or in no orbital, as between the atoms. Most metals' empty p shells aren't projected on, so their neighbours' counts and shares take in part of that weight.", "The remaining notes are on the crystal's structure and ground state.", "In a crystal of molecules, the gap in r²SCAN+rVV10 was typically 35 to 45% narrower than by G₀W₀ in our tests."], "values": {"filled_shells": {"Mn 3d": {"electrons_per_atom": 5.9, "centre_eV": -1.51, "lower_mark_eV": -5.8, "upper_mark_eV": -0.2}, "H 1s": {"electrons_per_atom": 0.6, "centre_eV": -6.42, "lower_mark_eV": -9.6, "upper_mark_eV": -4.0}, "C 2p": {"electrons_per_atom": 2.5, "centre_eV": -5.17, "lower_mark_eV": -8.5, "upper_mark_eV": -1.5}, "O 2p": {"electrons_per_atom": 4.4, "centre_eV": -5.98, "lower_mark_eV": -8.7, "upper_mark_eV": -2.9}}, "shares_within_0.3_eV_of_the_valence_band_top_percent": {"Mn 3d": 56, "C 2p": 24, "O 2p": 16, "the rest": 3}, "shares_within_0.3_eV_of_the_conduction_band_bottom_percent": {"Mn 3d": 45, "C 2p": 30, "O 2p": 9, "the rest": 16}, "shares_of_the_highest_filled_state_percent": {"Mn 3d": 53, "C 2p": 27, "O 2p": 16, "the rest": 4}, "shares_of_the_lowest_empty_state_percent": {"Mn 3d": 44, "C 2p": 30, "O 2p": 9, "the rest": 16}}, "structure": {"cell": {"a": 6.597, "b": 6.837, "c": 8.13, "alpha": 74.3, "beta": 77.5, "gamma": 65.68}, "sites": [["Mn", "2i", 0.1694, 0.3657, 0.2203], ["H", "2i", 0.031, 0.0679, 0.1257], ["H", "2i", 0.2335, 0.7044, 0.637], ["H", "2i", 0.2655, 0.2878, 0.7358], ["C", "2i", 0.0114, 0.7605, 0.8817], ["C", "2i", 0.0492, 0.3919, 0.9766], ["C", "2i", 0.1552, 0.6368, 0.7567], ["C", "2i", 0.1692, 0.4163, 0.8063], ["C", "2i", 0.2116, 0.1896, 0.4228], ["C", "2i", 0.2458, 0.5574, 0.2784], ["C", "2i", 0.4442, 0.2121, 0.1338], ["O", "2i", 0.2375, 0.0705, 0.5549], ["O", "2i", 0.2918, 0.6802, 0.3214], ["O", "2i", 0.3823, 0.8887, 0.9281]], "relaxed_in": "r²SCAN+rVV10", "starting_structure": "a measured one from the Crystallography Open Database"}, "ground_state": {"method": "r²SCAN+rVV10", "program": "our DFT code", "energy_above_hull_meV_per_atom": 383, "magnetic_order": "none"}, "notes_on_the_results": {"notes": ["The remaining notes are on the crystal's structure and ground state.", "Its volume ends 6% smaller than in the measured structure from which it began. The calculation leaves out thermal and zero-point expansion."]}, "run_times": {"this_property": ["Our DFT code, r²SCAN+rVV10 single point with density of states (28 atoms, 80 k-points, 630-point k-mesh for the density of states): 56 s on 16 vCPUs (AMD EPYC)."]}}